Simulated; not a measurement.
{"material": "Pm-3m Ni₃Si(100) on Pm-3n Nb₃Sn(100)", "family": "joints between two conductors", "design": {"substrate": "Nb3Sn", "film": "Ni3Si", "fit": 1}, "method": "One abrupt interface between two stoichiometric slabs in vacuum, at 0 K, with the film strained to the substrate. Indices are on the axes of each space group's standard setting. Each crystal was relaxed beforehand in r²SCAN+rVV10 in VASP. The learned potential PET-MAD ranked its faces and endings, and with D3 chose the arrangement, and but for magnetic metals and some other magnets set the film's thinning and inner displacements and each slab's far face, which DFT holds as they are. r²SCAN+rVV10 in our DFT code (PAW, 480 eV, dipole correction) relaxed up to 6 Å on each side of the interface, and the same atoms of each slab alone, for up to three pairs of endings. The values are those of the pair with the highest work of separation less the cost of its two cuts, which is the potential's less what the bare slabs gain in DFT.", "check_against_measurements": {"summary": "The works were compared with published values for 30 pairs. The 6 pairs of solid elements, whose values rest on estimated surface energies, were 0.27 J/m² off (root mean square), but the 24 of a metal on a carbide, nitride or boride, mostly measured as liquid drops and then raised by 28% (the median by which the solid metals' calculated surface energies exceed their liquids' measured surface tensions), were 1.3 J/m² too high on average, and their differences hardly beat predicting none (1.15 against 1.26 J/m²). The work functions of 41 faces, nearly all of elements, were 0.31 eV off, and 0.11 eV too low on average. Works between other compounds, and the distance, are unchecked. About a fifth of the library was added after this comparison: most of its magnets, ordered alloys and semimetals, every crystal of over 24 atoms, and those with Pr, Nd or a noble gas.", "properties": {"work of separation": {"bar": "missed, with an error in a change of 1.18 J/m², against a bar of 0.45 and 1.44 for predicting no change", "least_change_taken_as_resolved": "1.45 J/m²"}, "contact potential": {"bar": "missed, with an error in a change of 0.41 eV, against a bar of 0.30 and 0.82 for predicting no change", "least_change_taken_as_resolved": "0.45 eV"}}}, "warnings": ["Nothing tests how far the two crystals would react in time, or whether this interface could be grown. Other faces, endings or oxygen contents can give very different values."], "substrate": {"formula": "Nb3Sn", "space_group": "Pm-3n", "lattice_lengths_A": [5.291, 5.291, 5.291], "face": "(100)", "cells_in_the_ending": 1, "outer_planes_before_relaxing": "Nb₂Sn, Nb at 1.3 Å, Nb₂Sn at 2.6 Å", "on_the_relaxed_bare_face": "each element's outermost atom lies at a depth of 0.0 Å for Sn and 0.4 Å for Nb", "bare_work_function_eV": 4.26}, "film": {"formula": "Ni3Si", "space_group": "Pm-3m", "lattice_lengths_A": [3.458, 3.458, 3.458], "face": "(100)", "cells_in_the_ending": 1, "outer_planes_before_relaxing": "Ni₂, NiSi at 1.7 Å", "on_the_relaxed_bare_face": "each element's outermost atom lies at a depth of 0.0 Å for Ni and 1.7 Å for Si", "note": "The lattice lengths are the unstrained crystal's, and the bare levels the strained film's.", "bare_work_function_eV": 5.18}, "fit": "5 cells of Ni₃Si(100) on 2 of Nb₃Sn(100), with [02-1] along [011], in 56.0 Å² and 120 atoms; the film is strained by −3.2% and −3.2% in the plane and +3.0% along its normal", "values": {"work_of_separation_J_per_m2": 4.65, "shortest_distance_across_A": 2.49, "contact_potential_eV": 0.92}, "standard_errors": {}, "definitions": {"work_of_separation_J_per_m2": "The energy to part the interface into two relaxed slabs, with the film still strained.", "shortest_distance_across_A": "The shortest distance between an atom of the substrate and one of the film.", "contact_potential_eV": "The film's work function less the substrate's, on the bare faces that join."}, "search": ["the learned potential PET-MAD, with D3's dispersion, relaxed 32 placings of 4 pairs of endings, and has a work of separation of 4.75 J/m² for this one", "Nb₃Sn ends, before relaxing and in one cell of its face, in Nb₂Sn, Nb at 1.3 Å, Nb₂Sn at 2.6 Å", "Ni₃Si ends, before relaxing and in one cell of its face, in Ni₂, NiSi at 1.7 Å"], "other_endings": ["in the same DFT with Nb₃Sn ending in Nb, Nb₂Sn at 1.3 Å, Nb at 2.6 Å, which ranks 0.19 J/m² behind: contact potential +1.50 eV and work of separation 4.41 J/m², with a bare work function of 3.68 eV for Nb₃Sn and Ni–Nb nearest across (its joined cell's furthest atom, of Nb, moved 0.33 Å)", "in the same DFT with Ni₃Si ending in NiSi, Ni₂ at 1.7 Å, which ranks 1.21 J/m² behind: contact potential +0.39 eV and work of separation 3.44 J/m², with a bare work function of 4.65 eV for Ni₃Si and Ni–Nb nearest across (its joined cell's furthest atom, of Ni, moved 0.27 Å)"], "bonding": "shortest distance across 2.49 Å (Ni–Nb, the film's atom first); contacts within 1.17 times their covalent radii and 0.7 Å of both atoms' shortest: Ni–Nb 35.7 per nm² at 2.49–3.23 Å, Ni–Sn 14.3 per nm² at 2.55–2.68 Å", "structure": {"cell_A": [[5.291, 5.291, 0.0], [-5.291, 5.291, 0.0], [0.0, 0.0, 40.32]], "symbols": "Nb Nb Nb Sn Nb Nb Nb Sn Nb Nb Nb Sn Nb Nb Nb Sn Nb Nb Nb Sn Nb Nb Nb Sn Nb Nb Nb Sn Nb Nb Nb Sn Nb Nb Nb Sn Nb Nb Nb Sn Ni Si Ni Ni Ni Si Ni Ni Ni Si Ni Ni Ni Si Ni Ni Ni Si Ni Ni Ni Si Ni Ni Ni Si Ni Ni Ni Si Ni Ni Ni Si Ni Ni Ni Si Ni Ni Ni Si Ni Ni Ni Si Ni Ni Ni Si Ni Ni Ni Si Ni Ni Ni Si Ni Ni Ni Si Ni Ni Ni Si Ni Ni Ni Si Ni Ni Ni Si Ni Ni Ni Si Ni Ni", "substrate_atoms": 40, "positions_from_the_learned_potential_A": [[-0.02, 2.64, 7.09], [-2.65, 6.68, 8.36], [2.64, 3.89, 8.35], [-0.0, 10.57, 8.08], [0.0, 2.64, 9.53], [-3.97, 5.29, 10.86], [-1.32, 5.29, 10.86], [-2.64, 7.94, 10.97], [0.0, 2.65, 12.22], [-2.65, 6.61, 13.55], [2.65, 3.97, 13.55], [0.0, 0.0, 13.55], [-0.0, 2.65, 14.9], [-3.95, 5.28, 16.17], [-1.32, 5.3, 16.18], [-2.64, 7.94, 16.14], [-0.0, 2.65, 17.63], [-2.73, 6.63, 18.73], [2.73, 3.96, 18.73], [0.0, 0.0, 18.73], [-0.02, 7.93, 7.09], [2.64, 6.68, 8.36], [-2.65, 3.89, 8.35], [-0.0, 5.28, 8.08], [0.0, 7.93, 9.53], [1.32, 5.29, 10.86], [3.97, 5.29, 10.86], [-2.64, 2.64, 10.97], [0.0, 7.94, 12.22], [2.65, 6.61, 13.55], [-2.65, 3.97, 13.55], [0.0, 5.29, 13.55], [0.0, 7.94, 14.9], [1.33, 5.29, 16.18], [3.96, 5.3, 16.17], [-2.64, 2.64, 16.15], [0.0, 7.93, 17.63], [2.57, 6.63, 18.73], [-2.57, 3.95, 18.73], [-0.0, 5.29, 18.76], [-1.05, 2.12, 33.23], [-2.11, 4.23, 33.08], [-0.52, 3.71, 31.41], [-2.64, 2.65, 31.41], [-1.05, 2.12, 29.63], [-2.11, 4.23, 29.62], [-0.52, 3.7, 27.85], [-2.64, 2.65, 27.85], [-1.05, 2.12, 26.07], [-2.11, 4.23, 26.07], [-0.52, 3.71, 24.31], [-2.64, 2.65, 24.27], [-1.0, 2.12, 22.54], [-2.1, 4.25, 22.52], [-0.54, 3.67, 20.67], [-2.64, 2.65, 20.91], [-3.17, 6.35, 33.23], [1.06, 3.18, 33.08], [-2.64, 7.94, 31.41], [0.53, 1.59, 31.41], [-3.17, 6.35, 29.63], [1.06, 3.18, 29.62], [-2.64, 7.94, 27.85], [0.53, 1.59, 27.85], [-3.17, 6.35, 26.07], [1.06, 3.17, 26.07], [-2.64, 7.94, 24.29], [0.54, 1.59, 24.32], [-3.22, 6.34, 22.56], [1.05, 3.18, 22.49], [-2.64, 7.94, 20.89], [0.55, 1.64, 20.64], [3.18, 4.23, 33.23], [2.12, 6.35, 33.08], [3.71, 5.82, 31.41], [1.59, 4.76, 31.41], [3.18, 4.23, 29.63], [2.12, 6.35, 29.62], [3.71, 5.82, 27.85], [1.59, 4.76, 27.85], [3.18, 4.23, 26.07], [2.12, 6.35, 26.07], [3.71, 5.83, 24.31], [1.6, 4.76, 24.3], [3.22, 4.24, 22.56], [2.11, 6.34, 22.53], [3.73, 5.82, 20.81], [1.59, 4.78, 20.82], [1.06, 8.47, 33.23], [-5.29, 5.29, 33.08], [-3.7, 4.76, 31.41], [-0.53, 9.0, 31.41], [1.06, 8.47, 29.63], [-5.28, 5.29, 29.62], [-3.7, 4.76, 27.85], [-0.52, 8.99, 27.85], [1.06, 8.47, 26.07], [-5.29, 5.29, 26.07], [-3.7, 4.75, 24.31], [-0.53, 8.99, 24.32], [1.01, 8.46, 22.54], [-5.29, 5.29, 22.52], [-3.72, 4.77, 20.81], [-0.55, 8.94, 20.64], [0.0, 5.29, 33.23], [-1.05, 7.41, 33.08], [0.53, 6.88, 31.41], [-1.58, 5.82, 31.41], [0.0, 5.29, 29.63], [-1.05, 7.41, 29.62], [0.53, 6.88, 27.85], [-1.58, 5.82, 27.85], [0.0, 5.29, 26.07], [-1.05, 7.41, 26.07], [0.53, 6.88, 24.31], [-1.59, 5.82, 24.3], [0.0, 5.29, 22.55], [-1.04, 7.4, 22.49], [0.55, 6.92, 20.67], [-1.59, 5.81, 20.82]], "relaxed_positions_A": [[-0.02, 2.64, 7.09], [-2.65, 6.68, 8.36], [2.64, 3.89, 8.35], [-0.0, 10.57, 8.08], [0.0, 2.64, 9.53], [-3.97, 5.29, 10.86], [-1.32, 5.29, 10.86], [-2.64, 7.94, 10.97], [0.0, 2.65, 12.22], [-2.65, 6.61, 13.55], [2.65, 3.97, 13.55], [0.0, 0.0, 13.55], [0.0, 2.65, 14.89], [-3.96, 5.28, 16.17], [-1.33, 5.3, 16.18], [-2.64, 7.94, 16.14], [0.01, 2.65, 17.62], [-2.7, 6.63, 18.72], [2.71, 3.96, 18.72], [0.0, 0.0, 18.72], [-0.02, 7.93, 7.09], [2.64, 6.68, 8.36], [-2.65, 3.89, 8.35], [-0.0, 5.28, 8.08], [0.0, 7.93, 9.53], [1.32, 5.29, 10.86], [3.97, 5.29, 10.86], [-2.64, 2.64, 10.97], [0.0, 7.94, 12.22], [2.65, 6.61, 13.55], [-2.65, 3.97, 13.55], [0.0, 5.29, 13.55], [0.0, 7.93, 14.89], [1.33, 5.28, 16.17], [3.96, 5.3, 16.17], [-2.64, 2.65, 16.16], [-0.0, 7.94, 17.62], [2.6, 6.62, 18.76], [-2.59, 3.96, 18.76], [0.0, 5.29, 18.77], [-1.06, 2.12, 33.28], [-2.11, 4.24, 33.14], [-0.53, 3.71, 31.46], [-2.64, 2.65, 31.46], [-1.06, 2.12, 29.68], [-2.11, 4.23, 29.67], [-0.53, 3.7, 27.91], [-2.64, 2.65, 27.91], [-1.06, 2.12, 26.12], [-2.11, 4.23, 26.12], [-0.52, 3.71, 24.35], [-2.64, 2.65, 24.31], [-0.98, 2.14, 22.56], [-2.1, 4.25, 22.56], [-0.54, 3.64, 20.62], [-2.64, 2.65, 20.94], [-3.17, 6.35, 33.28], [1.06, 3.18, 33.14], [-2.64, 7.94, 31.46], [0.53, 1.59, 31.46], [-3.17, 6.35, 29.68], [1.06, 3.18, 29.67], [-2.64, 7.94, 27.91], [0.53, 1.59, 27.91], [-3.17, 6.35, 26.12], [1.06, 3.18, 26.12], [-2.64, 7.94, 24.32], [0.54, 1.59, 24.36], [-3.23, 6.33, 22.58], [1.06, 3.18, 22.54], [-2.64, 7.94, 20.92], [0.58, 1.63, 20.63], [3.18, 4.24, 33.28], [2.12, 6.35, 33.14], [3.71, 5.82, 31.46], [1.59, 4.76, 31.46], [3.18, 4.23, 29.68], [2.12, 6.35, 29.67], [3.71, 5.82, 27.91], [1.59, 4.76, 27.91], [3.18, 4.23, 26.12], [2.12, 6.35, 26.12], [3.71, 5.84, 24.34], [1.6, 4.76, 24.33], [3.24, 4.25, 22.58], [2.11, 6.33, 22.56], [3.74, 5.83, 20.83], [1.6, 4.78, 20.84], [1.06, 8.47, 33.28], [-5.29, 5.29, 33.14], [-3.7, 4.76, 31.46], [-0.53, 9.0, 31.46], [1.06, 8.47, 29.68], [-5.29, 5.29, 29.67], [-3.7, 4.76, 27.91], [-0.53, 9.0, 27.91], [1.06, 8.47, 26.12], [-5.29, 5.29, 26.12], [-3.71, 4.75, 24.34], [-0.53, 8.99, 24.36], [0.99, 8.44, 22.56], [-5.29, 5.29, 22.57], [-3.73, 4.75, 20.83], [-0.57, 8.95, 20.63], [0.0, 5.29, 33.28], [-1.05, 7.41, 33.14], [0.53, 6.88, 31.46], [-1.59, 5.82, 31.46], [0.0, 5.29, 29.68], [-1.05, 7.41, 29.67], [0.53, 6.88, 27.91], [-1.58, 5.82, 27.91], [0.0, 5.29, 26.12], [-1.06, 7.41, 26.12], [0.53, 6.87, 24.35], [-1.6, 5.82, 24.33], [0.0, 5.29, 22.56], [-1.05, 7.4, 22.54], [0.55, 6.95, 20.62], [-1.59, 5.81, 20.84]], "largest_force_eV_per_A": 0.017}, "run_times": ["structure search with the learned potential PET-MAD and D3 (120 atoms): 182 s on 16 vCPUs (AMD EPYC).", "r²SCAN+rVV10 relaxation of a slab in our DFT code, 7 runs (40 to 120 atoms): 49 to 365 s each on 16 vCPUs (AMD EPYC, Intel Xeon).", "r²SCAN+rVV10 single point of a slab in our DFT code, 7 runs (40 to 120 atoms): 20 to 395 s each on 16 vCPUs (AMD EPYC, Intel Xeon)."]}